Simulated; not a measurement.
{"formula": "SrLaCuGe3", "space_group": "Fmmm", "property": "optical response and colour of a metal", "method": {"name": "r²SCAN", "program": "dft", "known_error": "In our tests on 21 metals, its reflectance near 633 nm missed the measured one by 4 percentage points in the median, but by 19 to 28 in copper, TiN and AuAl₂, and in an earlier test by 38 in VN."}, "notes": ["The spectrum is that of independent particles, without local fields or spin–orbit coupling. The free electrons' damping isn't calculated, but taken as 0.1 eV. The transitions between bands are smeared by 0.1 eV, and their lifetimes, which would smooth peaks and dips, are left out.", "A reflectance is a flat surface's at normal incidence, and the colour is that of its mirror reflection in daylight. They and ε are means over polarisations. The film is free-standing and has that mean ε, and the sunlight is AM1.5G. The sphere is far smaller than the wavelength, and a value for a range is a mean over photon energy. The dip is the lowest clear local minimum from 390 to 750 nm, and its place is only rough.", "r²SCAN misplaces the f levels of La, so the transitions from or to them are unreliable.", "The lowest plasmon is taken as the first energy at which ε₁ rises through zero with an ε₂ under 2, or under 5 if that zero is sharp. The strongest peak of energy loss can lie far higher. Over 8 eV ε₁ often grazes zero, so the plasmon can be many eV wide, and another zero could have counted. Its energy hasn't been tested against measurement."], "structure": {"cell": {"a": 8.426, "b": 9.006, "c": 14.618}, "sites": [["Sr", "8f", 0.25, 0.25, 0.25], ["La", "8h", 0, 0.2408, 0], ["Cu", "8i", 0, 0, 0.3323], ["Ge", "8i", 0, 0, 0.1689], ["Ge", "16n", 0.2392, 0, 0.4156]], "relaxed_in": "r²SCAN", "starting_structure": "a guess, made by putting other elements into another crystal's structure, and relaxing or resizing it with learned potentials"}, "values": {"unscreened_plasma_energy_of_free_electrons_eV": 2.92, "least_unscreened_plasma_energy_over_polarisations_eV": 1.93, "polarisation_of_plasmon_and_onset": "along c", "lowest_plasmon_eV": 13.57, "interband_onset_eV": null, "reflectance_percent": {"450 nm": 46, "550 nm": 47, "633 nm": 44, "650 nm": 43}, "permittivity_at_633_nm": {"ε1": 7.4, "ε2": 16}, "dip_in_reflectance": {"wavelength_nm": 660, "reflectance_percent": 43}, "interband_ε2": {"0.5 eV": 9.0, "0.75 eV": 17, "1 eV": 16, "1.25 eV": 19, "1.5 eV": 18, "2 eV": 16, "3 eV": 14, "5 eV": 7.9}, "colour_CIELAB": {"L*": 73, "a*": -2, "b*": 0, "C*": 2}, "sunlight_absorbed_by_an_opaque_piece_percent": 53, "daylight_through_a_10_nm_film_percent": 26, "width_of_hyperbolic_range_eV": 0.0, "absorption_of_a_small_sphere_in_water_um2_per_um3": {"400 to 700 nm": 13, "700 to 1350 nm": 5.7}, "mean_interband_ε2_from_800_to_2500_nm": 16}, "ground_state": {"method": "r²SCAN", "program": "dft", "energy_above_hull_meV_per_atom": 12, "magnetic_order": "none"}, "notes_on_the_results": {"notes": ["The free electrons' plasma energy is 2.92 eV (3.3 along a, 1.9 along b and 3.3 along c). The plasmon is given for light polarised along c, where the crystal conducts best. That polarisation's ε₁ first rises through zero at 0.65 eV, but with an ε₂ of 14 that is too damped to count as a plasmon. The lowest zero that is sharp, or has little loss, is the plasmon at 13.57 eV.", "Up to 8 eV, the mean ε₂ of the transitions between bands has a local peak of 18 at 1.3 eV. For light polarised along c, the ε₂ of the transitions between bands is already over 1 at 0.3 eV, the lowest energy that is looked at, so no onset is given. A clear window, in which it stays under 1 just above the plasmon, is looked for only where the plasmon lies under 5 eV.", "At 633 nm, by axis, ε is 8.4 + 21i along a, 6.6 + 7.1i along b and 7.3 + 21i along c. Depending on the polarisation, it reflects 50% along a, 30% along b and 50% along c, a contrast of 20 points.", "The absorption of a small sphere of it in water has no strong, clear peak between 0.5 and 5 eV, but rises to 58 μm² per μm³ by 5 eV. The sphere's plasmon needs ε₁ near −3.5 and a small ε₂.", "From 4.34 eV to 6.05 eV, ε₁ is negative for one polarisation and positive for another, and that is the widest of several such stretches. But to count as hyperbolic it has to be larger in size than ε₂ in both, and no such range is 0.05 eV wide. Within that stretch it comes nearest at 5.20 eV, where ε is −2.4 + 7.5i along a, 2.2 + 7.0i along b and −3.1 + 8.1i along c."]}, "run_times": {"this_property": ["r²SCAN single point with independent-particle optics (12 atoms, 200 k-points, 100-point k-mesh for the optics, 195 bands, k·p interpolation between the k-points): 2.5 min on 4 vCPUs (AMD EPYC)."]}}